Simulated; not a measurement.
{"formula": "Ti2SbTe2", "space_group": "R-3m", "property": "orbital make-up of the electronic states", "method": {"name": "r²SCAN+rVV10, with Löwdin's projections of the states", "program": "our DFT code", "known_error": "In our tests on 61 crystals, our DFT code and VASP agreed within 0.05 eV on a centre and 1 point on a share nine times in ten, but another choice of orbitals often changes a share by 10 to 60% of itself, and typically moves a centre by 0.1 eV, or by 0.3 for an early metal's d and 0.7 for a metal's p."}, "notes": ["Our DFT code projects the states on free atoms' orbitals, made orthogonal by Löwdin's method, and our own script averages over energy, so counts and shares are approximate.", "A shell's centre is the mean energy of the middle 80% of its filled states, over all its element's atoms, and its marks are the means around their 10% and 90% points. Its count includes its share of the bonds, so a formally empty shell has one too.", "Energies are from the Fermi level, and states are counted down to −17 eV. A shell may have gaps between its marks, so its centre is a mean and needn't be a level. Weight in a distant band can pull a mark far out, and the centre too.", "Densities of states are of both spins, and are converged to about 5%, except beside narrow peaks and in dips. Those at the Fermi level are averaged over about 0.1 eV, so beside a steep edge they take in its tail.", "The rest of the states lies in shells that aren't named, such as most elements' outer s, or in no orbital, as between the atoms. Most metals' empty p shells aren't projected on, so their neighbours' counts and shares take in part of that weight.", "These states are calculated without spin–orbit coupling, which would split Sb 5p and Te 5p."], "caution": "The crystal's structure or ground state is in some doubt; see the notes after the results.", "structure": {"cell": {"a": 3.843, "c": 29.618}, "sites": [["Ti", "6c", 0, 0, 0.3901], ["Sb", "3a", 0, 0, 0], ["Te", "6c", 0, 0, 0.2208]], "relaxed_in": "r²SCAN+rVV10", "starting_structure": "a calculated one from the Alexandria database"}, "values": {"filled_shells": {"Ti 3d": {"electrons_per_atom": 2.9, "centre_eV": -2.29, "lower_mark_eV": -5.5, "upper_mark_eV": -0.3}, "Sb 5s": {"electrons_per_atom": 1.6, "centre_eV": -10.13, "lower_mark_eV": -11.0, "upper_mark_eV": -8.0}, "Sb 5p": {"electrons_per_atom": 3.8, "centre_eV": -3.44, "lower_mark_eV": -5.2, "upper_mark_eV": -1.6}, "Te 5s": {"electrons_per_atom": 1.8, "centre_eV": -11.31, "lower_mark_eV": -12.1, "upper_mark_eV": -8.7}, "Te 5p": {"electrons_per_atom": 4.3, "centre_eV": -2.9, "lower_mark_eV": -4.7, "upper_mark_eV": -1.4}}, "states_at_the_fermi_level_per_eV_per_atom": 0.61, "mean_states_per_eV_per_atom_in_ranges_from_the_fermi_level": {"−1.5 to 0 eV": 0.37, "−0.3 to 0 eV": 0.51, "0 to 0.3 eV": 0.51, "0 to 1.5 eV": 1.28}, "shares_at_the_fermi_level_percent": {"Ti 3d": 80, "Te 5p": 12, "Sb 5p": 4, "Te 5s": 1, "the rest": 3}, "states_at_the_fermi_level_per_eV_per_atom_of_its_element": {"Ti 3d": 1.22, "Sb 5s": 0.012, "Sb 5p": 0.11, "Te 5s": 0.01, "Te 5p": 0.19}}, "ground_state": {"method": "r²SCAN+rVV10", "program": "our DFT code", "energy_above_hull_meV_per_atom": 75, "magnetic_order": "antiferromagnetic"}, "notes_on_the_results": {"notes": ["Within 1.5 eV of the Fermi level the density of states, per eV and atom and averaged over about 0.1 eV, is highest (1.98) at the upper end of that range. Within 1.5 eV of the Fermi level it is lowest (0.21) at −0.80 eV.", "The remaining notes are on the crystal's structure and ground state.", "Only some starts reach its moments, and DFT often gives such a metal moments that the real one lacks, so this one's may not be real."]}, "run_times": {"this_property": ["Our DFT code, r²SCAN+rVV10 single point with density of states (10 atoms, 11×11×11 k-mesh, 20×20×20 k-mesh for the density of states, spin-polarised): 2.6 min on 16 vCPUs (AMD EPYC)."]}}